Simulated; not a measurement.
{"formula": "Rb3Dy2HoO6", "space_group": "C2/m", "property": "band gap", "method": {"name": "HSE06, without phonons or spin–orbit coupling", "program": "our DFT code", "known_error": "In our tests on crystals other than halides to which it gave 4 to 6 eV, HSE06 missed 14 measured band gaps by 0.4 eV on average, nearly always too narrow, and 28 edges of absorption by as much, either way."}, "notes": ["HSE06's band edges were sought on its k-mesh, at points where the ground state's bands lie at or near their edges, and where its own levels pointed to a narrower gap. So a place that symmetry doesn't fix is usually taken from those bands, and is only rough.", "Real 4f levels can lie within the gap, and absorb light below it.", "Coordinates of k are in the reciprocal axes of the conventional cell.", "The remaining notes are on the crystal's structure and ground state.", "Dy and Ho are calculated as trivalent, with their 4f electrons held in the core, so those moments and levels are left out. Their PAW files are pslibrary's, regenerated with an added f projector that was set by agreement with VASP."], "values": {"band_gap_eV": 5.08, "gap_type": "indirect", "valence_top_at": "Γ", "conduction_bottom_at": "zone-boundary point k = (0, 1, 0)", "least_direct_gap_eV": 5.18, "least_direct_gap_at": "near k = (0.5, 0.41, −0.5)"}, "structure": {"cell": {"a": 6.011, "b": 10.411, "c": 6.807, "beta": 107.12}, "sites": [["Rb", "2a", 0, 0, 0], ["Rb", "4g", 0, 0.3334, 0], ["Dy", "4h", 0, 0.1667, 0.5], ["Ho", "2d", 0, 0.5, 0.5], ["O", "4i", 0.2267, 0, 0.6755], ["O", "8j", 0.2244, 0.3341, 0.6755]], "relaxed_in": "r²SCAN", "starting_structure": "a calculated one from the Alexandria database"}, "ground_state": {"method": "r²SCAN", "program": "our DFT code", "energy_above_hull_meV_per_atom": 2, "band_gap_eV": 4.09, "magnetic_order_without_4f_moments": "none"}, "run_times": {"this_property": ["Our DFT code, HSE06 single point with band energies (12 atoms, 3×3×3 k-mesh, bands at 9 k-points): 2.1 min on 16 vCPUs (Intel Xeon)."]}}